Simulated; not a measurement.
{"formula": "KAsF6", "space_group": "R-3m", "property": "point defect", "of": {"defect": "interstitial As"}, "method": {"name": "r²SCAN supercell at one k-point, searched from several starting structures in PBEsol, corrected for its size, and set against HSE06's band edges", "program": "VASP 6.6.1, with our DFT code for the band edges and the permittivity, and pydefect 0.10.1 for the correction"}, "notes": ["Charges from +3 to −1 were calculated, in a supercell of 64 atoms whose images lie 9.8 Å apart. There, at one mean-value k-point, away from Γ, VASP relaxed 18 defect structures with PBEsol, and then, with r²SCAN, the best at each charge that the defect held. A relaxation stops, often at its first step in the second functional, once it is predicted to gain under 4 meV more in the first or 8 meV in the second, and that gain is counted. One that runs out of steps may have up to 50 meV left. The size correction (after Kumagai and Oba) uses a static permittivity of 4.6 to 5.3 by axis.", "Each charge's spin was chosen at a k-point that splits degenerate levels, and in PBEsol unless another came close there, so a higher one may be the true one. Only its likeliest places were calculated, so a lower one may have been missed. Only the nearest neighbours are listed, so longer bonds may be left out.", "The remaining notes are on the crystal's structure and ground state.", "A measured crystal that otherwise matches it is reported with a distortion to a lower symmetry, which the calculated one lacks.", "The gap of a halide in r²SCAN is typically 25 to 35% too narrow, by our tests."], "caution": "Some of these results are doubtful; see the notes after them.", "structure": {"cell": {"a": 7.376, "c": 7.153}, "sites": [["K", "3a", 0, 0, 0], ["As", "3b", 0, 0, 0.5], ["F", "18h", 0.1104, 0.8896, 0.6424]], "relaxed_in": "r²SCAN", "starting_structure": "a calculated one from the Materials Project"}, "values": {"stable_charges": null, "transition_levels": null, "formation_energy_with_fermi_level_at_valence_band_top_eV": null, "formation_energy_with_fermi_level_in_mid_gap_eV": null}, "ground_state": {"method": "r²SCAN", "program": "our DFT code", "energy_above_hull_meV_per_atom": 0, "magnetic_order": "none"}, "notes_on_the_results": {"notes": ["The band edges are HSE06's, by our DFT code, 8.0 eV apart. Aligned by the mean electrostatic potential, HSE06's valence-band top lies 1.17 eV below r²SCAN's, and its conduction-band bottom 0.51 eV above r²SCAN's, whose gap is 6.28 eV with the supercell's settings. Unless it is said below, a deep level stays put while those edges move, so its depth changes by that edge's shift.", "The defect's levels aren't settled, since at a charge of +3, +2 and +1 the whole cell rearranged. Started from the same rearrangement, the perfect supercell gains nothing that matters in PBEsol, so the rearrangement is the defect's own, and reaches too far for this cell.", "The study goes on without counting those runs of the defect, so none of the numbers below is settled. That leaves no calculated state at a charge of +3 and +2, though one there may be stable. It may lie far lower, so any formation energy below may be far too high, and any charge beyond those that were calculated is a guess. As the Fermi level rises through the gap, the defect's charge goes from +1 to 0, then −1. (+1/0) lies 2.94 eV above the valence-band top and 5.02 eV below the conduction-band bottom. (0/−1) lies 5.50 eV above the valence-band top and 2.47 eV below the conduction-band bottom.", "At a charge of +1, with two unpaired electrons and 65% of the atoms' spin on two As and one F, it has 2 F at 1.84 Å. At a charge of 0, with one unpaired electron and 66% of the atoms' spin on two As and two F, it has 5 F at 1.79 to 1.89 Å, and 5 F atoms have moved 0.6 to 0.8 Å off their sites. At a charge of −1, it has 5 F at 1.82 to 2.10 Å, and 5 F atoms have moved 0.5 to 0.7 Å off their sites.", "Formation energy, not settled: 3.90 eV with the Fermi level in mid-gap (0.96 eV at the valence-band top and 1.43 eV at the conduction-band bottom), under the conditions of growth that favour the defect most, with a chemical potential, counted from the element at 0 K, of −0.66 eV for As, in equilibrium with solid KAsF₄ (structure by analogy) and solid KAs₂F₇ from the Materials Project. Under the conditions that favour it least, it costs 9.17 eV more.", "At a charge of +1 the defect can capture an electron from the conduction-band bottom, which frees 5.02 eV. Its luminescence isn't settled, since its levels aren't, so these numbers are only for information. The atoms then move, by 11.8 amu^½ Å in mass-weighted distance, and give 2.96 eV to phonons, so the emission peaks at 2.06 eV. Of that relaxation, 0.59 eV is the correction for the cell's size, mostly for the ions' polarisation beyond it. The motion and its forces are only those within the cell. By the forces that set off that motion, the phonons' mean energy is 48 meV, and so the Huang–Rhys factor is 62. That makes the band 0.88 eV wide at half its height in the cold, and 1.04 eV at 300 K. The two states' parabolas cross 0.36 eV up, which is the classical barrier to capture without light. Any error in HSE06's gap passes into these energies.", "At a charge of +3, +2, +1 and −1 at least one starting structure didn't settle, or rearranged the whole cell, and is left out.", "These further numbers aren't settled. States at a charge of +3, +2 and +1 aren't counted, since the whole cell rearranged. If they are counted, then by r²SCAN's own states, at +3, +2, +1, 0 and −1, (+3/+1) lies 2.38 eV above the valence-band top, (+1/−1) lies 2.46 eV below the conduction-band bottom and the uncounted state at a charge of +2 misses being stable by 0.36 eV. The formation energy in mid-gap is then 2.38 eV, under the conditions of growth that favour the defect most.", "Another form of this crystal is 2 meV per atom lower, so this one may be unstable to a distortion that this supercell can't hold."], "on_the_method": {"known_error": "This sort of defect wasn't checked systematically, but donors' levels deeper than 0.1 eV were 0.4 eV from measured ones on average, and anion vacancies' 0.6 eV; formation energies were 0.5 eV off for Schottky and Frenkel pairs, nearly all in halides, and a like calculation of neutral oxygen vacancies was 0.8 eV off."}}, "run_times": {"this_property": ["Our DFT code, r²SCAN single point (8 atoms, 100 k-points): 7 s on 4 vCPUs (AMD EPYC).", "Our DFT code, HSE06 single point (8 atoms, 54 k-points): 8 s on 16 vCPUs (AMD EPYC).", "Our DFT code, r²SCAN single point with band energies (8 atoms, 160 k-points, bands at 4 k-points): 10 s on 4 vCPUs (AMD EPYC).", "Our DFT code, r²SCAN DFPT Γ-point phonons, permittivity and Born charges with their ground state (8 atoms, 100 k-points, further k-points of its own for the field's response): 16 s on 16 vCPUs (AMD EPYC).", "pydefect, finite-size charge corrections, 24 runs: 2 to 4 s each on 4 vCPUs (AMD EPYC), summing to 59 s.", "Its runs, timed or not, include those on the perfect crystal, and any on an element, but not those behind its hull of competing phases."]}}